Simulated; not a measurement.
{"formula": "Y2BiWO8", "space_group": "Cmmm", "property": "Bader charges", "method": {"name": "r²SCAN, with Bader's analysis of the density", "program": "our DFT code", "known_error": "In our tests on over 100 crystals, our DFT code's and VASP's mean charges of an element differed by 0.01 e in the median, and by about 0.3 e at most, in perchlorates, where our DFT code's match a calculation with all the electrons."}, "notes": ["Sites are numbered by element in the order of the structure's list, and are given only where an element's atoms differ by 0.05 e or more.", "A Bader charge is not an oxidation state: in a salt it's usually smaller, and in an alloy it also counts how the atoms share the space.", "Our own script averages the atoms' charges, and gives any maximum of the density on a bond between two like atoms of a non-metal or metalloid to those atoms.", "Electrons between the atoms, as in an electride, count as an atom's unless the density has a maximum there.", "The values leave out spin–orbit coupling."], "values": {"mean_charges_e": {"Y": 2.28, "Bi": 2.26, "W": 3.15, "O": -1.25}, "charges_of_unlike_sites_e": {"O1": -1.26, "O2": -1.27, "O3": -1.22}, "mean_basin_volumes_Å3": {"Y": 12.4, "Bi": 16.1, "W": 8.8, "O": 14.8}}, "structure": {"cell": {"a": 6.952, "b": 7.158, "c": 6.751}, "sites": [["Y", "4k", 0, 0, 0.2575], ["Bi", "2b", 0.5, 0, 0], ["W", "2c", 0.5, 0, 0.5], ["O", "4g", 0.1944, 0, 0], ["O", "4h", 0.2252, 0, 0.5], ["O", "8n", 0, 0.3185, 0.2854]], "relaxed_in": "r²SCAN", "starting_structure": "a calculated one from the Alexandria database"}, "ground_state": {"method": "r²SCAN", "program": "our DFT code", "energy_above_hull_meV_per_atom": 131, "magnetic_order": "none"}, "notes_on_the_results": {"notes": ["The remaining notes are on the crystal's structure and ground state.", "The ground state's Fermi level lies about 0.9 eV below a gap of about 1.2 eV, with 1 hole between them for every 12 atoms."]}, "run_times": {"this_property": ["Our DFT code, r²SCAN single point with Bader charges (12 atoms, 500 k-points): 35 s on 4 vCPUs (AMD EPYC)."]}}